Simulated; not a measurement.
{"formula": "AlTiNbO6", "space_group": "P4_2nm", "property": "dielectric response", "method": {"name": "r²SCAN perturbation theory, at 0 K", "program": "dft", "known_error": "In our tests against measurements, in r²SCAN, electronic permittivities over 5, in transition metals' compounds, were typically 16% too high (12 crystals)."}, "notes": ["The indices and the reflectance, at normal incidence, hold well below the gap and above the vibrations, and the polarisability is by Clausius and Mossotti's relation. A single permittivity is a mean over directions, and the single index and the reflectance follow from the mean electronic permittivity. The principal indices are listed lowest first, and the birefringence is their spread.", "Tensors have x along a and y in the plane of a and b, and a Born tensor is that of the atom at its site's listed position, with a row for each direction of the field. An element's sites are numbered in the structure's order.", "The listed frequencies are harmonic, at Γ and transverse, with each degenerate set given once, and a negative one is imaginary. Stability away from Γ wasn't calculated.", "The remaining notes are on the crystal's structure and ground state.", "The gap in r²SCAN is typically 20 to 30% too narrow, by our tests."], "structure": {"cell": {"a": 4.578, "c": 8.86}, "sites": [["Al", "2a", 0, 0, 0], ["Ti", "2a", 0, 0, 0.3308], ["Nb", "2a", 0, 0, 0.666], ["O", "4c", 0.1913, 0.1913, 0.1625], ["O", "4c", 0.1953, 0.1953, 0.8384], ["O", "4c", 0.2006, 0.2006, 0.4989]], "relaxed_in": "r²SCAN", "starting_structure": "a guess, made by putting other elements into a known structure and scaling its cell"}, "values": {"static_permittivity": null, "electronic_permittivity": 5.57, "ionic_permittivity": null, "refractive_index": 2.36, "principal_refractive_indices": [2.303, 2.303, 2.471], "birefringence": 0.168, "reflectance_below_the_gap": 0.164, "electronic_polarisability_Å3_per_formula_unit": 13.4, "static_permittivity_tensor": null, "electronic_permittivity_tensor": [[5.31, 0, 0], [0, 5.31, 0], [0, 0, 6.11]], "born_charges_e": [{"site": "Al", "mean": 3.62, "tensor": [[3.52, -0.52, 0], [-0.52, 3.52, 0], [0, 0, 3.83]]}, {"site": "Ti", "mean": 6.18, "tensor": [[5.82, -0.78, 0], [-0.78, 5.82, 0], [0, 0, 6.9]]}, {"site": "Nb", "mean": 7.39, "tensor": [[6.97, -0.77, 0], [-0.77, 6.97, 0], [0, 0, 8.23]]}, {"site": "O1", "mean": -2.92, "tensor": [[-3.07, -1.71, 0.63], [-1.71, -3.07, 0.63], [0.62, 0.62, -2.61]]}, {"site": "O2", "mean": -2.92, "tensor": [[-2.94, -1.61, -0.75], [-1.61, -2.94, -0.75], [-0.66, -0.66, -2.87]]}, {"site": "O3", "mean": -2.76, "tensor": [[-2.14, -0.79, 0.16], [-0.79, -2.14, 0.16], [0.15, 0.15, -4.0]]}], "infrared_active_frequencies_cm-1": [-92, 170, 203, 229, 270, 299, 331, 352, 378, 385, 397, 436, 469, 476, 503, 510, 540, 562, 594, 637, 698, 804], "permittivity_that_each_adds": null, "other_optical_frequencies_cm-1": [155, 183, 223, 260, 330, 385, 406, 411, 455, 467, 547, 633, 725, 755, 844], "highest_polar_longitudinal_frequency_cm-1": 827}, "ground_state": {"method": "r²SCAN", "program": "dft", "energy_above_hull_meV_per_atom": 36, "magnetic_order": "none"}, "notes_on_the_results": {"notes": ["The static permittivity is too unsure to count as a result. A vibration at Γ is imaginary, at 92i cm⁻¹, so in r²SCAN the crystal would distort, unless zero-point motion or heat holds it. The ions' response holds only at a minimum. Moving the atoms along the vibration at 92i cm⁻¹ would lower the space group to Cm or Pc, or further, depending on how its components are combined. From the electrons and the real vibrations alone, the static permittivity would be 66.6 in the plane of a and b and 65.1 along c, with a mean of 66.1. That leaves out a polar vibration that came out imaginary or at zero, so a real crystal's value may be far higher for a field along that vibration's dipole.", "The lowest optical vibration's kinetic energy is 60% Nb and 39% Ti, and the highest one's 97% O."]}, "run_times": {"this_property": ["r²SCAN DFPT Γ-point phonons, permittivity and Born charges with their ground state (18 atoms, 72 k-points, further k-points of its own for the field's response): 56 s on 16 vCPUs (Intel Xeon)."]}}